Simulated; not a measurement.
{"formula": "CsMgScSe3", "space_group": "P2_1/m", "property": "band gap", "method": {"name": "HSE06, without phonons or spin–orbit coupling, but for the values that name the coupling", "program": "dft", "known_error": "In our tests on 150 semiconductors to which it gave 1 to 4 eV, HSE06 missed the measured gap by 0.3 eV on average, and was up to about 1 eV too narrow in ionic ones."}, "notes": ["In our tests on 16 gaps under 4 eV, HSE06 with the coupling was 0.2 eV narrower than measured on average, and it can be 1 eV narrower in an ionic crystal."], "values": {"band_gap_eV": 2.76, "gap_type": "direct", "valence_top_at": "Γ", "conduction_bottom_at": "Γ", "least_direct_gap_eV": 2.76, "band_gap_with_spin_orbit_eV": 2.7}, "structure": {"cell": {"a": 9.248, "b": 4.095, "c": 10.254, "beta": 112.41}, "sites": [["Cs", "2e", 0.2301, 0.25, 0.251], ["Mg", "2e", 0.0862, 0.25, 0.6175], ["Sc", "2e", 0.6667, 0.25, 0.1241], ["Se", "2e", 0.1305, 0.25, 0.8731], ["Se", "2e", 0.5162, 0.25, 0.8507], ["Se", "2e", 0.7908, 0.25, 0.4442]], "relaxed_in": "r²SCAN+rVV10", "starting_structure": "a calculated one from the Open Quantum Materials Database"}, "ground_state": {"method": "r²SCAN+rVV10", "program": "dft", "energy_above_hull_meV_per_atom": 40, "band_gap_eV": 2.15, "magnetic_order": "none"}, "notes_on_the_results": {"notes": ["The gap with spin–orbit coupling is HSE06's, less the 0.06 eV that the coupling takes from the gap in r²SCAN on this structure."]}, "run_times": {"this_property": ["HSE06 single point with band energies (12 atoms, 36 k-points, bands at 7 k-points): 54 s on 16 vCPUs (Intel Xeon).", "r²SCAN single point, 2 runs (12 atoms): 12 s (32 k-points) and 34 s (120 k-points) on 4 vCPUs (Intel Xeon).", "r²SCAN single point with band energies (12 atoms, 32 k-points, bands at 68 k-points): 15 s on 16 vCPUs (Intel Xeon).", "r²SCAN single point with band energies, 3 runs (12 atoms, 32 k-points): from 17 s (bands at 10 k-points) to 29 s (bands at 23 k-points) on 4 vCPUs (Intel Xeon), summing to 65 s.", "r²SCAN+SOC single point with band energies (12 atoms, 32 k-points, with a search for the band edges over many further k-points): 21 s on 16 vCPUs (Intel Xeon).", "Together these used 31 vCPU-minutes.", "Of these, the runs added for a study of the band edges with spin–orbit coupling (methods run: r²SCAN, r²SCAN+SOC) used 17 vCPU-minutes.", "A calculation may also rest on runs that weren't added for it."]}}